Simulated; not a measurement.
{"formula": "La2OS2", "space_group": "Ibam", "property": "spin–orbit splittings at the band edges", "method": {"name": "r²SCAN with spin–orbit coupling", "program": "dft", "known_error": "In our tests on 11 semiconductors with no atom heavier than tellurium, r²SCAN's split-off energies were typically 5% under the measured ones (in Carrier and Wei, arXiv:cond-mat/0403409), while its gaps are usually too narrow, and its spin splittings have had only one test against measurement (Sakano et al., arXiv:1205.3005)."}, "notes": ["The bands, and so the gap, were made self-consistent with spin–orbit coupling, with no atom moved.", "The crystal has an inversion, which with time reversal keeps every level twofold, so no band's spins are split.", "Coordinates of k are in the reciprocal axes of the conventional cell.", "The remaining notes are on the crystal's structure and ground state.", "The gap in r²SCAN is typically 20 to 30% too narrow, by our tests."], "caution": "The crystal's structure or ground state is in some doubt; see the notes after the results.", "values": {"r²SCAN_gap_without_the_coupling_eV": 1.45, "r²SCAN_gap_with_the_coupling_eV": 1.41, "valence_top_at": "Γ", "conduction_bottom_at": "zone-boundary point k = (0, 1, 0)", "valence_spin_splitting_meV": 0, "valence_spin_splitting_coefficient_α_eV_Å": 0, "conduction_spin_splitting_meV": 0, "conduction_spin_splitting_coefficient_α_eV_Å": 0}, "structure": {"cell": {"a": 6.516, "b": 11.687, "c": 5.938}, "sites": [["La", "8j", 0.2111, 0.1077, 0], ["O", "4a", 0, 0, 0.25], ["S", "8j", 0.1636, 0.3551, 0]], "relaxed_in": "r²SCAN", "starting_structure": "a calculated one from the Alexandria database"}, "ground_state": {"method": "r²SCAN", "program": "dft", "energy_above_hull_meV_per_atom": 26, "magnetic_order": "none"}, "notes_on_the_results": {"notes": ["Without the coupling, neither edge is a threefold level that lies clear of the other bands, so no split-off energy is given.", "The remaining notes are on the crystal's structure and ground state.", "The crystal lies 26 meV per atom above another structure of this formula, one from the Materials Project in space group P2_1/c."]}, "run_times": {"this_property": ["r²SCAN+SOC single point with band energies (10 atoms, 48 k-points, with a search for the band edges over many further k-points): 11 s on 16 vCPUs (AMD EPYC)."]}}